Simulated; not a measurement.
{"formula": "CaSnO3", "space_group": "R-3", "property": "phonon spectrum", "method": {"name": "harmonic phonons by finite displacements in r²SCAN", "program": "The DFT code for the forces and phonopy 4.13 for the interpolation, with our own scripts for the force constants and sums", "known_error": "In our tests of r²SCAN on insulators without moments, the highest optical frequency at Γ, without any longitudinal shift, was typically 1.3% from the measured one (91 crystals) and the entropy at 298 K 1.2% (62), with nine in ten within about 6 and 4%, but one soft polar mode was 30% too low."}, "notes": ["The force constants are from frozen waves at 4 distinct wavevectors, on a superlattice that is at least 11 Å across.", "The LO–TO splitting is from Born charges and ε∞ found by perturbation theory with r²SCAN.", "The optical frequencies at Γ are without the shift of the longitudinal modes.", "The sums over the modes are given whether or not the crystal survives to each temperature, and leave out anharmonicity and thermal expansion.", "An instability between the calculated wavevectors could be missed, as could a weak one to a uniform strain.", "The Debye temperature is that of a Debye spectrum with the same mean frequency, and can lie far from the usual one, which rests on the sound waves.", "The dispersion's lines are in the reciprocal axes of the conventional cell, and run from Γ up to the wave that doubles the primitive cell. A point with * is interpolated, which is least sure for the lowest branches, and can make a real mode imaginary. At ζ = 0 the longitudinal modes have their shift for that direction.", "Wavevectors q are in the reciprocal axes of the conventional cell.", "The values leave out spin–orbit coupling.", "The remaining notes are on the crystal's structure and ground state.", "A real form can lie above another if it is made at high pressure or temperature. DFT can also misrank two forms, as r²SCAN puts rutile above anatase, and hcp Co above bcc.", "The gap in r²SCAN is typically 20 to 30% too narrow, by our tests."], "structure": {"cell": {"a": 5.502, "c": 15.3}, "sites": [["Ca", "6c", 0, 0, 0.1376], ["Sn", "6c", 0, 0, 0.3456], ["O", "18f", 0.0195, 0.3885, 0.924]], "relaxed_in": "r²SCAN", "starting_structure": "a measured one from the Crystallography Open Database"}, "values": {"has_imaginary_modes": false, "highest_frequency_cm-1": 650, "optical_frequencies_at_gamma_cm-1": [158, 209, 209, 223, 229, 235, 235, 243, 243, 290, 290, 305, 305, 324, 336, 418, 418, 440, 440, 459, 506, 506, 533, 593, 593, 598, 624], "highest_longitudinal_frequency_at_gamma_cm-1": 650, "frequencies_at_zone_boundary_cm-1": {"q = (1/2, 0, 1/2)": [77, 107, 111, 145, 153, 162, 209, 210, 225, 232, 261, 267, 280, 294, 310, 313, 338, 370, 422, 433, 455, 470, 486, 509, 518, 559, 608, 608, 624, 634], "q = (0, 0, 3/2)": [89, 89, 122, 150, 152, 152, 196, 247, 247, 270, 270, 275, 292, 292, 299, 299, 313, 348, 425, 425, 428, 428, 510, 510, 536, 579, 592, 592, 635, 636], "q = (0, 1/2, 1)": [92, 109, 127, 144, 145, 175, 184, 201, 203, 227, 253, 261, 282, 301, 334, 336, 338, 353, 415, 440, 470, 475, 488, 506, 540, 566, 571, 611, 618, 631]}, "dispersion_cm-1": {"(ζ, 0, 0)": {"ζ = 0": [0, 0, 0, 158, 209, 213, 223, 229, 235, 235, 243, 243, 290, 290, 305, 324, 336, 351, 418, 418, 440, 459, 488, 506, 533, 593, 593, 598, 624, 650], "ζ = 3/4*": [77, 94, 126, 136, 154, 172, 204, 209, 233, 246, 262, 270, 287, 299, 305, 316, 329, 356, 420, 432, 443, 462, 504, 506, 540, 553, 590, 605, 628, 636], "ζ = 3/2": [92, 109, 127, 144, 145, 175, 184, 201, 203, 227, 253, 261, 282, 301, 334, 336, 338, 353, 415, 440, 470, 475, 488, 506, 540, 566, 571, 611, 618, 631]}, "(ζ, ζ, 0)": {"ζ = 0": [0, 0, 0, 158, 209, 213, 223, 229, 235, 235, 243, 243, 290, 290, 305, 324, 336, 351, 418, 418, 440, 459, 488, 506, 533, 593, 593, 598, 624, 650], "ζ = 1/3*": [107, 112, 120, 123, 146, 151, 189, 202, 221, 243, 250, 276, 287, 293, 309, 319, 348, 370, 412, 443, 462, 469, 493, 501, 527, 563, 589, 611, 626, 628], "ζ = 1/2": [92, 109, 127, 144, 145, 175, 184, 201, 203, 227, 253, 261, 282, 301, 334, 336, 338, 353, 415, 440, 470, 475, 488, 506, 540, 566, 571, 611, 618, 631]}, "(0, 0, ζ)": {"ζ = 0": [0, 0, 0, 158, 209, 209, 223, 235, 235, 243, 243, 290, 290, 290, 305, 305, 324, 336, 418, 418, 440, 440, 506, 506, 533, 582, 593, 593, 624, 646], "ζ = 3/4*": [58, 58, 92, 154, 177, 177, 205, 242, 242, 263, 263, 280, 288, 288, 303, 303, 325, 339, 419, 419, 437, 437, 508, 508, 535, 580, 592, 592, 629, 643], "ζ = 3/2": [89, 89, 122, 150, 152, 152, 196, 247, 247, 270, 270, 275, 292, 292, 299, 299, 313, 348, 425, 425, 428, 428, 510, 510, 536, 579, 592, 592, 635, 636]}}, "density_of_states": {"bin_width_cm-1": 40, "percent_of_modes": [0, 2, 6, 8, 6, 9, 9, 10, 7, 2, 6, 8, 7, 4, 6, 9, 1]}, "mean_frequency_cm-1": 346, "mean_frequency_by_element_cm-1": {"Ca": 231, "Sn": 210, "O": 430}, "debye_temperature_of_the_mean_frequency_K": 664, "widest_gap_cm-1": 38, "branch_groups": [{"branches": 18, "range_cm-1": [0, 372], "kinetic_energy_percent": {"O": 37, "Ca": 32, "Sn": 30}}, {"branches": 12, "range_cm-1": [410, 650], "kinetic_energy_percent": {"O": 94}}], "zero_point_energy_meV_per_atom": 64.4, "vibrational_free_energy_meV_per_atom": {"50 K": 64, "100 K": 63, "200 K": 55, "298 K": 39, "600 K": -46, "1000 K": -214}, "vibrational_entropy_J_per_K_mol_atoms": {"50 K": 0.9, "100 K": 4.1, "200 K": 11.9, "298 K": 18.9, "600 K": 34.1, "1000 K": 46.3}, "isochoric_heat_capacity_J_per_K_mol_atoms": {"50 K": 2.3, "100 K": 7.4, "200 K": 15.4, "298 K": 19.4, "600 K": 23.3, "1000 K": 24.3}, "isochoric_specific_heat_at_298_K_J_per_g_K": 0.469, "mean_on_site_force_constant_N_per_m": {"Ca": 144, "Sn": 416, "O": 195}, "rms_displacement_along_one_axis_at_298_K_Å": {"Ca": 0.078, "Sn": 0.061, "O": 0.08}, "rms_displacement_along_one_axis_at_0_K_Å": {"Ca": 0.046, "Sn": 0.031, "O": 0.055}, "rms_displacement_by_axis_at_298_K_Å": {"Ca": {"c": 0.078, "perpendicular to c": 0.078}, "Sn": {"c": 0.066, "perpendicular to c": 0.058}, "O": {"c": 0.082, "perpendicular to c": 0.079}}}, "measured": ["Measured on CaSnO3 (Pnma): standard entropy 83.7 J/(mol K) (298 K)."], "ground_state": {"method": "r²SCAN", "program": "dft", "energy_above_hull_meV_per_atom": 13, "magnetic_order": "none"}, "notes_on_the_results": {"notes": ["The zone's boundary is listed only where a wave doubles the cell. The softest mode there has 51% of its kinetic energy on Sn, 30% on O and 19% on Ca, and moves the atoms mostly perpendicular to c. O moves furthest.", "The remaining notes are on the crystal's structure and ground state.", "The crystal lies 13 meV per atom above another structure of this formula, a measured one (COD 9015404) in space group Pnma."]}, "run_times": {"this_property": ["r²SCAN single point, 48 runs: from 6 s (10 atoms, 4×4×4 k-mesh) to 23 s (20 atoms, 32 k-points) on 4 vCPUs (AMD EPYC), summing to 14 min.", "r²SCAN DFPT permittivity and Born charges with their ground state (10 atoms, 4×4×4 k-mesh, further k-points of its own for the field's response): 8 s on 16 vCPUs (AMD EPYC).", "phonopy, phonon spectrum and thermal properties from given force constants (10 atoms): 4 s on 4 vCPUs (AMD EPYC).", "phonopy, phonon density of states from given force constants (10 atoms): 3 s on 4 vCPUs (AMD EPYC).", "phonopy, phonon dispersion from given force constants (10 atoms): 2 s on 4 vCPUs (AMD EPYC).", "Together these used 57 vCPU-minutes."]}}